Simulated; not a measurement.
{"formula": "Mg5In5Ga2", "space_group": "C2/m", "property": "surface energy and work function", "of": {"face": "(0 0 1)", "termination": "half a plane of MgIn2, with Mg2In at 2.27 Å beneath it as cut"}, "method": {"name": "r²SCAN on a slab", "program": "dft", "known_error": "In our r²SCAN tests, work functions were 0.2 eV too low on average and up to 0.7 (37 faces of 16 crystals), and five elements' mean surface energies within 21% of measurement; compounds' are untested."}, "notes": ["The surface stress is rough: in our test on one face of a metal, it went from 0.8 to 1.9 N/m with the mesh and the thickness.", "The cut leaves half of one plane on each side, and a face that ends in a whole plane can have very different values.", "The slab is bare and stoichiometric. A learned potential (PET-OMat) chose its cut and starting positions, from which r²SCAN relaxed it. A reconstruction may have been missed, and no other thickness was tried."], "values": {"surface_energy_J_per_m2": 0.64, "work_function_eV": 4.0, "tensile_surface_stress_averaged_over_directions_N_per_m": 1.2, "outer_atoms_move_out_from_slab_middle_A": {"In": -0.23, "Mg": -0.08}}, "structure": {"cell": {"a": 13.802, "b": 4.414, "c": 9.805, "beta": 117.71}, "sites": [["Mg", "2a", 0, 0, 0], ["Mg", "4i", 0.0813, 0, 0.7425], ["Mg", "4i", 0.2522, 0, 0.2667], ["In", "2d", 0, 0.5, 0.5], ["In", "4i", 0.331, 0, 0.9986], ["In", "4i", 0.4111, 0, 0.7411], ["Ga", "4i", 0.1647, 0, 0.5005]], "relaxed_in": "r²SCAN", "starting_structure": "a calculated one from the Alexandria database", "slab": {"atoms": 48, "thickness_A": 17.4, "surface_cell": {"a": 4.41, "b": 13.8, "gamma": 90.0}}}, "ground_state": {"method": "r²SCAN", "program": "dft", "energy_above_hull_meV_per_atom": 62, "magnetic_order": "none"}, "notes_on_the_results": {"notes": ["The cut breaks 26.3 Mg–In (3.15 to 3.28 Å), 13.1 In–In (3.15 to 3.28 Å) and 6.6 Mg–Mg (3.20 to 3.24 Å) bonds per nm², for the two new faces together.", "Another cut of this face gives 0.64 J/m², as the mean of its two sides."]}, "run_times": {"this_property": ["The learned potential PET-OMat, first guess at the structure, which DFT may not use (12 atoms): 7 s on 4 vCPUs (AMD EPYC).", "The learned potential PET-OMat, screening and relaxations of candidate slabs, 3 runs (at most 112 atoms): from 51 s (1 face) to 4.6 min (16 faces) on 16 vCPUs (AMD EPYC), summing to 6.5 min.", "r²SCAN relaxation in a fixed cell, 4 runs (cell with vacuum): from 32 s (24 atoms, 45 k-points, 5 steps) to 2.2 min (60 atoms, 16 k-points, 4 steps) on 16 vCPUs, summing to 4.5 min.", "r²SCAN single point, 8 runs: from 34 s (12 atoms, 936 k-points) to 3.8 min (60 atoms, 36 k-points, cell with vacuum) on 16 vCPUs, summing to 16 min.", "Together these used 7.2 vCPU-hours.", "These runs were for 4 cuts of its faces together."]}}